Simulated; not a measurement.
{"formula": "PbS", "space_group": "Fm-3m", "property": "a dopant's or impurity's charge states, levels and formation energy", "of": {"defect": "interstitial N"}, "series": ["Guests between the atoms in PbS (Fm-3m)", "N between the atoms in different crystals"], "results": {"r²SCAN+rVV10": {"method": {"name": "r²SCAN+rVV10 supercell at one k-point, searched from several starting structures in PBEsol, corrected for its size, and set against HSE06's band edges, with the energies of the states that are stable or nearly so from a larger supercell of 128 atoms at four k-points", "program": "VASP 6.6.1 for the supercells and the alignment of the band edges, and our DFT code for the host's permittivities, gap in HSE06 and competing phases, with our own scripts for the search, the relaxations and the size correction", "known_error": "As it's run here, against 10 measured levels of interstitials (all in Si or Ge), this method was 0.08 eV off on average, or 7% of the gap (18% at worst), where guessing mid-gap is 27% off. Any that it didn't find in the gap (2) count as at its edge. That passed our mark. For impurities of all sorts it missed our pass mark in Ge, since it lacked over a fifth of the levels and it often mistook the change from one guest to another: 29 levels were 24% of the gap off on average, and mostly too high. The tests of the method as it's run here weren't blind: the calculation, and our rules for which values count, were refined after results on those cases had been seen, though nothing was fitted to them. Formation energies were checked only for 8 interstitial 3d metals in Si, and were 0.43 eV (16%) from measured ones on average, and mostly too low.", "formation_energies": "They are VASP's, all raised by 0.10 eV, which is our DFT code's difference from it on single points at a charge of −1, each with its own elements. That is because VASP's PAW files here are lighter."}, "values": {"host_band_gap_in_HSE06_eV": 0.8, "stable_charges": [0, -1], "further_charges_may_be_stable": true, "transition_levels": [{"charges": "0/-1", "above_valence_band_eV": 0.04, "below_conduction_band_eV": 0.77}], "formation_energy_with_fermi_level_at_valence_band_top_eV": {"0": 3.99, "-1": 4.03, "-3": 6.23}, "formation_energy_with_fermi_level_in_mid_gap_eV": 3.62, "growth_for_these_energies": {"favours_the_defect": "most", "chemical_potentials_from_elements_at_0_K_eV": {"N": -1.03}, "in_equilibrium_with": ["N₂ gas at 1000 K and 1 bar"]}, "unpaired_electrons": {"0": 1, "-1": 0}}, "bader_charges": {"method": "Bader's partition of r²SCAN+rVV10's density in our DFT code, on VASP's structures and spins, in units of e. They are usually much smaller than formal charges.", "by_the_cell's_charge": {"0": {"guest": -1.29, "nearest_neighbours": [{"element": "S", "count": 1, "mean_charge": 0.01, "in_the_perfect_crystal": -1.06}]}, "−1": {"guest": -1.31, "nearest_neighbours": [{"element": "S", "count": 1, "mean_charge": -0.21, "in_the_perfect_crystal": -1.06}]}}}, "second_code": {"method": "Our DFT code repeated the stable states in r²SCAN+rVV10 as single points on VASP's structures and spins, with its own PAW files and its own energies of the elements. It then searched each for a lower electronic state, with the spin free and the atoms held. The structures, the band edges, any change in a larger supercell and any hydrogen-like estimate are taken from the first calculation, so those aren't checked.", "levels_above_valence_band": {"(0/−1)": {"VASP_eV": 0.04, "dft_eV": 0.02, "difference_as_percent_of_the_gap": -2.6}}, "formation_energy_from_the_elements_in_mid_gap": {"VASP_eV": 2.5, "dft_eV": 2.6, "difference_as_percent": 4.0}, "search_by_charge": {"0": "It found no state more than 0.05 eV lower.", "−1": "It found no state more than 0.05 eV lower."}}}, "HSE06": {"method": {"name": "HSE06 supercell at one k-point, with the atoms relaxed from where r²SCAN+rVV10 left them after a search in PBEsol, and corrected for its size, with r²SCAN+rVV10's changes of energy in a larger supercell of 128 atoms at four k-points", "program": "Our DFT code, after the semilocal runs in VASP 6.6.1, with our own scripts for the search, the relaxations and the size correction", "known_error": "As it's run here, against 9 measured levels of interstitials (all in Si or Ge), this method was 0.13 eV off on average, or 12% of the gap (28% at worst), where guessing mid-gap is 26% off. Any that it didn't find in the gap (2) count as at its edge. That missed our pass mark, since it lacked over a fifth of the levels. It gave no value for 1 more. For impurities of all sorts it missed our pass mark in Ge, since it lacked over a fifth of the levels and it often mistook the change from one guest to another: 30 levels were 24% of the gap off on average, and mostly too high. The tests of the method as it's run here weren't blind: the calculation, and our rules for which values count, were refined after results on those cases had been seen, though nothing was fitted to them."}, "values": {"host_band_gap_eV": 0.8, "stable_charges": [1, 0, -1], "transition_levels": [{"charges": "+1/0", "above_valence_band_eV": 0.02, "below_conduction_band_eV": 0.79, "doubt": "One of its states may have a widely spread carrier, so it is less sure"}, {"charges": "0/-1", "above_valence_band_eV": 0.12, "below_conduction_band_eV": 0.69, "doubt": "One of its states may have a widely spread carrier, so it is less sure"}]}}, "DD-RSH-CAM": {"method": {"name": "DD-RSH-CAM supercell at one k-point, with the atoms relaxed from where r²SCAN+rVV10 left them after a search in PBEsol, and corrected for its size, with r²SCAN+rVV10's changes of energy in a larger supercell of 128 atoms at four k-points", "program": "Our DFT code, after the semilocal runs in VASP 6.6.1, with our own scripts for the search, the relaxations and the size correction", "known_error": "As it's run here, against 9 measured levels of interstitials (all in Si or Ge), this method was 0.23 eV off on average, or 20% of the gap (54% at worst), and mostly too high, where guessing mid-gap is 26% off. Any that it didn't find in the gap (2) count as at its edge. That missed our pass mark, since it lacked over a fifth of the levels. It gave no value for 1 more. For impurities of all sorts it missed our pass mark in Ge, since it lacked over a fifth of the levels and it often mistook the change from one guest to another: 30 levels were 23% of the gap off on average, and mostly too high. The tests of the method as it's run here weren't blind: the calculation, and our rules for which values count, were refined after results on those cases had been seen, though nothing was fitted to them."}, "values": {"host_band_gap_eV": 0.59, "stable_charges": [0, -1], "transition_levels": [{"charges": "0/-1", "above_valence_band_eV": 0.06, "below_conduction_band_eV": 0.52, "doubt": "One of its states may have a widely spread carrier, so it is less sure"}]}}}, "agreement": "The functionals r²SCAN+rVV10, HSE06 and DD-RSH-CAM agree that this defect can turn negative (an acceptor level), but not on whether it can also turn positive (a donor level): in r²SCAN+rVV10 and DD-RSH-CAM it is stable at a charge of 0 and −1; in HSE06 at +1, 0 and −1. A level counts here however deep it is, and needn't dope the crystal. In r²SCAN+rVV10 a state at a disputed charge isn't counted, so that difference may not be real. Further charges may be stable in r²SCAN+rVV10. The one level that can be compared is (0/−1): r²SCAN+rVV10, HSE06 and DD-RSH-CAM put it 5%, 15% and 10% of the way up their gaps, and differ by 10% of the gap. These results aren't independent: the hybrids start from r²SCAN+rVV10's structures and spins, or from each other's, and try no other charge, and r²SCAN+rVV10 takes HSE06's band edges.", "formation_energy_from_the_elements_in_mid_gap": {"about": "The guest comes from its element at 0 K, and any atom that it replaces returns to its own, so no compound limits their chemical potentials. The Fermi level is in the middle of HSE06's gap, and each method has its own lowest charge there. The elements have r²SCAN's structures and magnetic orders in each method, but for weak moments and moves worth under 0.05 eV, and any change that r²SCAN found in a larger supercell is added in each. Unless it's noted otherwise, the r²SCAN and rev-vdW-DF2 values are VASP's, shifted by our DFT code's difference from it on single points in r²SCAN. The HSE06 value comes from the same code and supercells as its levels, with no dispersion forces. The rev-vdW-DF2 value comes from single points in VASP on r²SCAN's structures and spins, at each charge within 0.5 eV of the lowest in r²SCAN. HSE06's and rev-vdW-DF2's formation energies haven't been checked against measurements.", "r²SCAN+rVV10": {"program": "VASP, shifted towards our DFT code", "charge": -1, "energy_eV": 2.6}, "HSE06": {"program": "our DFT code", "charge": -1, "energy_eV": 2.93, "by_charge_with_fermi_level_at_valence_band_top_eV": {"+1": 3.19, "0": 3.21, "−1": 3.33}}, "rev-vdW-DF2": {"program": "VASP, shifted towards our DFT code", "charge": -1, "energy_eV": 2.51}, "agreement": {"on_the_sign": "they agree", "spread_eV": 0.42, "spread_as_percent_of_the_mean_size": 16}}, "explaining_quantities": {"about": "These are for the first supercell, and the charges that came out stable, except those whose energy is only an estimate. Each functional relaxes from the last one's structure, and stops once it's predicted to gain under 8 meV more (16 in r²SCAN, after its first step), so distances may be a few hundredths of an Å off its own minimum, or still the last one's. One k-point can split bonds that should be equal, by as much as 6% for a soft centre in a narrow gap, and so a splitting of that size doesn't show a real distortion. A guest's move off its site may be false too. Orbitals are Kohn–Sham ones at the supercell's one k-point, which misses the band edges, and count from that functional's own valence-band top with no correction for the cell's charge, so they aren't transition levels. The nearest atoms needn't all be bonded.", "host_band_edges_on_r²SCAN+rVV10's_structure_with_the_mean_potentials_aligned": {"r²SCAN+rVV10": {"valence_band_top_eV": 0.0, "conduction_band_bottom_eV": 0.6}, "HSE06": {"valence_band_top_eV": -0.15, "conduction_band_bottom_eV": 0.66}}, "host_static_permittivity_in_r²SCAN_principal_values": [217.1, 217.1, 217.1], "r²SCAN+rVV10": {"moments_and_shares": "within VASP's atomic spheres", "by_charge": {"0": {"no_atom_moved_in_this_functional": true, "nearest_atoms_Å": {"S": [1.66], "Pb": [2.45, 2.46, 2.47]}, "largest_move_of_a_host_atom_Å": 0.64, "the_cell's_moment_μB": 1, "moment_on_the_guest_μB": 0.23, "highest_filled_orbital": {"eV": -0.14, "percent_on_the_guest": 22}, "lowest_empty_orbital": {"eV": 0.21, "percent_on_the_guest": 22}}, "-1": {"nearest_atoms_Å": {"S": [1.7], "Pb": [2.36, 2.37, 2.4]}, "largest_move_of_a_host_atom_Å": 0.6, "the_cell's_moment_μB": 0, "highest_filled_orbital": {"eV": -0.13, "percent_on_the_guest": 17}, "lowest_empty_orbital": {"eV": 0.95, "percent_on_the_guest": 1}}}}, "HSE06": {"moments_and_shares": "Hirshfeld's and Voronoi's, in our DFT code", "by_charge": {"+1": {"nearest_atoms_Å": {"S": [1.57], "Pb": [2.61, 2.61, 2.62]}, "largest_move_of_a_host_atom_Å": 0.64, "the_cell's_moment_μB": 2, "moment_on_the_guest_μB": 0.7, "highest_filled_orbital": {"eV": -0.32, "percent_on_the_guest": 5}, "lowest_empty_orbital": {"eV": 0.57, "percent_on_the_guest": 25}}, "0": {"nearest_atoms_Å": {"S": [1.63], "Pb": [2.46, 2.46, 2.46]}, "largest_move_of_a_host_atom_Å": 0.61, "the_cell's_moment_μB": 1, "moment_on_the_guest_μB": 0.31, "highest_filled_orbital": {"eV": -0.28, "percent_on_the_guest": 17}, "lowest_empty_orbital": {"eV": 0.51, "percent_on_the_guest": 22}}, "-1": {"nearest_atoms_Å": {"S": [1.69], "Pb": [2.34, 2.36, 2.39]}, "largest_move_of_a_host_atom_Å": 0.6, "the_cell's_moment_μB": 0, "highest_filled_orbital": {"eV": -0.21, "percent_on_the_guest": 14}, "lowest_empty_orbital": {"eV": 1.19, "percent_on_the_guest": 1}}}}, "DD-RSH-CAM": {"moments_and_shares": "Hirshfeld's and Voronoi's, in our DFT code", "by_charge": {"0": {"nearest_atoms_Å": {"S": [1.63], "Pb": [2.46, 2.46, 2.46]}, "largest_move_of_a_host_atom_Å": 0.59, "the_cell's_moment_μB": 1, "moment_on_the_guest_μB": 0.34, "highest_filled_orbital": {"eV": -0.34, "percent_on_the_guest": 15}, "lowest_empty_orbital": {"eV": 0.46, "percent_on_the_guest": 20}}, "-1": {"nearest_atoms_Å": {"S": [1.68], "Pb": [2.34, 2.36, 2.4]}, "largest_move_of_a_host_atom_Å": 0.58, "the_cell's_moment_μB": 0, "highest_filled_orbital": {"eV": -0.29, "percent_on_the_guest": 12}, "lowest_empty_orbital": {"eV": 1.0, "percent_on_the_guest": 1}}}}}, "structure": {"host": {"relaxed_in": "r²SCAN+rVV10", "relaxed_by": "our DFT code", "cell": {"a": 5.942}, "sites": [["Pb", "4a", 0, 0, 0], ["S", "4b", 0.5, 0.5, 0.5]], "starting_structure": "a measured one from the Crystallography Open Database"}, "defect_in_r²SCAN+rVV10": {"supercell_vectors_Å": [[8.913, 0.0, -8.913], [0.0, 8.913, -8.913], [8.913, 8.913, 0.0]], "the_16_nearest_atoms_from_the_guest_by_charge_Å": {"0": [["S", -0.89, -0.99, 0.99], ["Pb", -0.52, 2.34, 0.5], ["Pb", -0.51, -0.51, -2.35], ["Pb", 2.36, -0.5, 0.52], ["S", -0.46, 2.46, -2.37], ["S", 2.53, -0.55, -2.35], ["S", 2.51, 2.42, 0.65], ["Pb", -3.71, -0.62, 0.61], ["Pb", -0.57, -3.79, 0.55], ["Pb", -0.54, -0.61, 3.8], ["S", -3.42, -0.56, -2.25], ["S", -3.42, 2.32, 0.65], ["S", -0.47, -3.52, -2.25], ["Pb", 2.45, 2.42, -2.42], ["S", -0.49, 2.36, 3.6], ["S", 2.41, -3.58, 0.66]], "-1": [["S", -0.98, -0.89, 1.06], ["Pb", -0.54, -0.5, -2.25], ["Pb", 2.25, -0.48, 0.56], ["Pb", -0.6, 2.25, 0.6], ["S", -0.53, 2.52, -2.26], ["S", 2.51, -0.5, -2.3], ["S", 2.41, 2.47, 0.73], ["Pb", -0.65, -3.67, 0.66], ["Pb", -3.75, -0.56, 0.71], ["Pb", -0.63, -0.54, 3.82], ["S", -3.49, -0.51, -2.13], ["Pb", 2.36, 2.46, -2.33], ["S", -0.53, -3.5, -2.18], ["S", 2.37, -3.55, 0.73], ["S", -3.6, 2.4, 0.75], ["S", 2.36, -0.52, 3.71]]}}}, "notes": {"on all the methods": ["Charges from +3 to −3 were calculated, in a supercell of 54 atoms whose images lie 12.6 Å apart. There, at one mean-value k-point, away from Γ, VASP relaxed 157 defect structures with PBEsol, and then, with r²SCAN+rVV10, the best at each charge that the defect held. A relaxation stops, often at its first step in the second functional, once it is predicted to gain under 4 meV more in the first or 8 meV in the second (16 after its first step), and that gain is counted. One that runs out of steps may have up to 50 meV left. The size correction (after Kumagai and Oba) uses a static permittivity of over 200. Of the structures in PBEsol, 120 began from random places, at charges of +3, +2, +1, 0 and −1, and one of these came to no usable end. An earlier best structure at each such charge was also relaxed further in PBEsol, towards a tolerance of 0.2 meV. Where PBEsol left other forms near the best there, the lowest few were relaxed in r²SCAN+rVV10 too. Last, four in PBEsol began from the best structure of a nearby charge. That stage found no clearly lower state that is counted. Since the first supercell's size can decide between close structures, one more of them, at a charge of −1, was relaxed in r²SCAN+rVV10 in a larger one too. No clearly lower state came of that.", "Only its likeliest places and some random ones were calculated, so a lower one may have been missed.", "A guest that takes a host atom's site, and leaves that atom between the others, can count as this defect too, but the search often misses such forms. The values aren't compared with those of the two as separate defects, which may cost less.", "Only the nearest neighbours are listed, so longer bonds may be left out.", "Every value leaves out spin–orbit coupling, which in r²SCAN+rVV10 narrows the host's gap by 0.48 eV (82%).", "The host was relaxed with its symmetry kept. On a coarser k-mesh that both codes took, VASP's gap with the supercell's PAW files differs from our DFT code's in HSE06 by +0.011 eV (+1.4%), and in DD-RSH-CAM by +0.051 eV (+8.7%). The conduction-band bottom is set by our DFT code's gap, so depths below it from VASP's cells would change by as much against VASP's own.", "DD-RSH-CAM's share of exact exchange comes from the electronic permittivity in r²SCAN, and wasn't made self-consistent. Fitted to the screening in the random-phase approximation on r²SCAN's bands, its inverse range is 1.22 Å⁻¹.", "Spin–orbit coupling closes the host's gap in r²SCAN, or nearly does, and may invert its bands, so that gap's change may understate how far the edges move.", "The search can still miss a lower structure. In 91 settled defects of a random sample, twelve further random starting structures at each charge that they held lowered the least energy at some Fermi level by over 0.1 eV in 11, in r²SCAN's first supercell. The median of those falls was 0.4 eV (17% of the gap), and the largest 1.9 eV. Counting unstable charges too, 27 of 424 states fell by over 0.1 eV. This record's search had one more round than was tested there, and how often that still misses a structure wasn't measured.", "To scale any error here, 0.1 eV is 12% of this crystal's gap in HSE06. The tests and other runs of ours that the methods' notes cite mostly used earlier builds of the programs."], "on r²SCAN+rVV10": ["Aligned by the mean electrostatic potential, HSE06's valence-band top lies 0.15 eV below r²SCAN+rVV10's, and its conduction-band bottom 0.06 eV above r²SCAN+rVV10's, whose gap is 0.60 eV with the supercell's settings. Unless it is said below, a deep level stays put while those edges move, so its depth changes by that edge's shift.", "With r²SCAN+rVV10, VASP also relaxed the states that are stable or nearly so in a larger supercell, of 128 atoms whose images lie 16.8 Å apart, and corrected them likewise. That changed their energies by +0.27 eV at +2, +0.15 eV at 0 and +0.14 eV at −1. In that cell they and the perfect crystal were last relaxed with four k-points in place of one, which by itself changed their energies by up to 0.05 eV, except that a state with a trapped or a widely spread carrier kept one, and takes that change from a state without it. The results include those changes, while the structures are the first cell's. Any other charge takes the change of the nearest one that was repeated. Counting from the valence-band top, the first cell alone gave (0/−1) at 0.04 eV. A still larger cell might move the formation energy by up to as much again, either way.", "At a charge of 0 the hole has a wide orbital made of the band's own states, so that hole's energy is counted from the valence-band top, and moves with it from r²SCAN to HSE06.", "At a charge of −1, it has 1 S at 1.70 Å. At a charge of 0, with one unpaired electron and 48% of the atoms' spin on one N and one S, it has 1 S at 1.66 Å.", "At a charge of −3 it or the atoms near it can rearrange, but the best such structure that was found misses being stable by 0.60 eV where it comes nearest: it has 4 Pb at 2.24 Å.", "From its element at 0 K, whatever else that would form, it costs 1.03 eV less.", "These further numbers aren't settled. A state at a charge of +1 isn't counted, since a carrier is too loosely held for this method to be trusted on its energy. If it is counted, then by r²SCAN+rVV10's own states, at +3, +2, +1, 0, −1, −2 and −3, (+1/−1) lies 0.06 eV above the valence-band top. A carrier in a wide orbital is counted from its band edge there, and moves with it from r²SCAN to HSE06. The energy of so spread a hole depends on the cell. At its one k-point, the perfect crystal's highest filled level lies 0.35 eV below the valence-band top.", "With the Fermi level at the valence-band top, the formation energy is 4.56 eV at a charge of +3, 4.25 eV at +2 and 6.04 eV at −2. By these runs those charges are never stable, and in a larger cell the defect may not keep them.", "N₂ is taken as no richer than at 1000 K and 1 bar, and all else is at 0 K.", "The chemical potentials rest on energies at 0 K in r²SCAN+rVV10, by our DFT code, of the elements, the host and any competing phases, each relaxed within its symmetry and searched for lower magnetic states in small cells. Those phases were picked from lists of known and predicted crystals by earlier calculations and learned potentials' estimates, so one may have been missed. Unmeasured cells that seem to be only the host with a little of the guest weren't counted."], "on HSE06": ["Our DFT code then relaxed the perfect cell and seven of the defect's structures in HSE06, on the same lattice but without dispersion forces. The perfect cell's atoms hardly moved. The valence-band top is the perfect cell's highest level, moved by HSE06's step from its k-point to the true top, and the gap of 0.8 eV is HSE06's by our DFT code.", "At each structure's end our DFT code searched for a lower electronic state, with the net spin free. The atoms were held in that search, so it can miss a state that is lower only once they have moved. For the states that count it found none more than 0.03 eV lower.", "With r²SCAN+rVV10, VASP also relaxed the states that are stable or nearly so in a larger supercell, of 128 atoms whose images lie 16.8 Å apart, and corrected them likewise. That changed their energies by +0.27 eV at +2, +0.15 eV at 0 and +0.14 eV at −1. In that cell they and the perfect crystal were last relaxed with four k-points in place of one, which by itself changed their energies by up to 0.05 eV, except that a state with a trapped or a widely spread carrier kept one, and takes that change from a state without it. HSE06 wasn't run in that cell, and its energies at those charges are given the same changes. Any other charge takes the change of the nearest one that was repeated.", "As the Fermi level rises through the gap, the defect's charge goes from +1 to 0, then −1. (+1/0) lies 0.02 eV above the valence-band top and 0.79 eV below the conduction-band bottom. (0/−1) lies 0.12 eV above the valence-band top and 0.69 eV below the conduction-band bottom.", "Counting from the valence-band top, the study from r²SCAN+rVV10's energies, in the same gap, has (0/−1) at 0.04 eV.", "At a charge of −1, it has 1 S at 1.69 Å. At a charge of 0, with one unpaired electron and 52% of the atoms' spin on one N and one S, it has 1 S at 1.63 Å. At a charge of +1, with two unpaired electrons and 61% of the atoms' spin on one N and one S, it has 1 S at 1.57 Å.", "At a charge of −3 it can rearrange, but the best such structure that was found misses being stable by 0.65 eV where it comes nearest: it has 4 Pb at 2.24 Å.", "The defect's own relaxation in HSE06 gained 0.04 eV at +3, 0.05 eV at +2, 0.03 eV at +1, 0.02 eV at 0, 0.02 eV at −1, 0.02 eV at −2 and 0.01 eV at −3.", "The charge 0 is stable by only 0.05 eV, which is within this method's error, so it may not be stable at all. The level (+1/0) lies so near the valence-band top that the charge +1 may not be stable.", "The search can miss holes that are trapped on separate anions, and the hybrid was given a further start for them only where its notes say so, on one choice of atoms. So a state with several holes may lie lower than any here, by some tenths of an eV or more, which would move or add levels on the valence band's side."], "on DD-RSH-CAM": ["Our DFT code then relaxed the perfect cell and seven of the defect's structures in DD-RSH-CAM, on the same lattice but without dispersion forces. The perfect cell's atoms hardly moved. The valence-band top is the perfect cell's highest level, moved by DD-RSH-CAM's step from its k-point to the true top, and the gap of 0.6 eV is DD-RSH-CAM's by our DFT code. DD-RSH-CAM's share of exact exchange falls from 100% at short range to 7% at long range, which is the inverse of the crystal's electronic permittivity, and is half way between at 0.4 Å.", "At each structure's end our DFT code searched for a lower electronic state, with the net spin free. The atoms were held in that search, so it can miss a state that is lower only once they have moved. For the states that count it found none more than 0.03 eV lower.", "With r²SCAN+rVV10, VASP also relaxed the states that are stable or nearly so in a larger supercell, of 128 atoms whose images lie 16.8 Å apart, and corrected them likewise. That changed their energies by +0.27 eV at +2, +0.15 eV at 0 and +0.14 eV at −1. In that cell they and the perfect crystal were last relaxed with four k-points in place of one, which by itself changed their energies by up to 0.05 eV, except that a state with a trapped or a widely spread carrier kept one, and takes that change from a state without it. DD-RSH-CAM wasn't run in that cell, and its energies at those charges are given the same changes. Any other charge takes the change of the nearest one that was repeated.", "As the Fermi level rises through the gap, the defect's charge goes from 0 to −1. (0/−1) lies 0.06 eV above the valence-band top and 0.52 eV below the conduction-band bottom. No positive state was found to be stable in the gap (though the crossing (+1/0) lies only 0.03 eV inside the valence band).", "Counting from the valence-band top, the study from r²SCAN+rVV10's energies, in HSE06's gap of 0.8 eV, has (0/−1) at 0.04 eV. That puts (0/−1) 0.77 eV below HSE06's conduction-band bottom.", "At a charge of −1, it has 1 S at 1.68 Å. At a charge of 0, with one unpaired electron and 53% of the atoms' spin on one N and one S, it has 1 S at 1.63 Å.", "The defect's own relaxation in DD-RSH-CAM gained 0.03 eV at +3, 0.04 eV at +2, 0.03 eV at +1, 0.02 eV at 0, 0.02 eV at −1, 0.02 eV at −2 and 0.01 eV at −3."]}, "run_times": ["HSE06 single point, with a search for lower states, in our DFT code (54 atoms): 412 s on 8 vCPUs (Intel Xeon).", "HSE06 relaxation, with a search for lower states, in our DFT code, 8 runs (54 to 55 atoms): 517 to 1,608 s each on 8 vCPUs (AMD EPYC, Intel Xeon).", "HSE06 band edges of the host in our DFT code (2 atoms): 18 s on 16 vCPUs (Intel Xeon).", "DD-RSH-CAM single point, with a search for lower states, in our DFT code (54 atoms): 1,381 s on 8 vCPUs (Intel Xeon).", "DD-RSH-CAM relaxation, with a search for lower states, in our DFT code, 8 runs (54 to 55 atoms): 484 to 4,694 s each on 8 vCPUs (AMD EPYC, Intel Xeon).", "DD-RSH-CAM band edges of the host in our DFT code (2 atoms): 25 s on 16 vCPUs (Intel Xeon).", "HSE06 single point of a reference in our DFT code (2 atoms): 8 s on 8 vCPUs (AMD EPYC).", "r²SCAN+rVV10 single point, with a search for lower states, in our DFT code, 3 runs (54 to 55 atoms): 73 to 131 s each on 8 vCPUs (AMD EPYC).", "r²SCAN+rVV10 single point of a reference in our DFT code (2 atoms): 3 s on 8 vCPUs (AMD EPYC)."]}